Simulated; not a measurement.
{"formula": "RbLi2PuI6", "space_group": "R3", "property": "effective masses", "method": {"name": "r²SCAN+rVV10 without spin–orbit coupling or phonons, as the bare bands' conductivity masses, averaged over each edge's carriers at 300 K", "program": "The DFT code and BoltzTraP2 26.3.1"}, "notes": ["A carrier's mass is the harmonic mean over directions.", "The distance to the next band is the least at one k-point, among the states within 0.1 eV of the edge.", "The masses are averaged over magnetic domains.", "A density-of-states mass is that of one band with both spins which would hold as many carriers.", "The moments are held in their order, which a real crystal may have lost at 300 K. Another order, even of nearly the same energy, can halve or double a heavy mass.", "Values are capped at 50 mₑ. A heavier mass is only rough, and the interpolation's noise can make it far too light.", "In reality an actinide's 5f bands are much changed by spin–orbit coupling and by correlation, which are left out, so the figures for any edge that is made of them are only a rough guide.", "Coordinates of k are in the reciprocal axes of the conventional cell.", "The remaining notes are on the crystal's structure and ground state.", "A partly filled 5f shell has several states in r²SCAN, and a calculation can end in one that is up to 0.1 eV per atom above the lowest, with another gap and another ranking of the magnetic orders.", "r²SCAN puts the filled 5f levels of plutonium too high and the empty ones too low, so the real gap may be much wider than r²SCAN's, as it was by 1.5 to 2 eV in our tests of three dioxides.", "With spin–orbit coupling a gap in r²SCAN+rVV10 is usually too narrow, so it needn't be nearer the real one than the gap without.", "r²SCAN+rVV10 can choose the wrong magnetic order, or give one to a crystal that really has none."], "caution": "Some of these results are doubtful; see the notes after them.", "values": {"electron_mass_mₑ": 49, "electron_masses_by_direction_mₑ": {"in the ab plane": "over 50", "along c": 44}, "electron_density_of_states_mass_mₑ": 12, "effective_density_of_conduction_states_at_300_K_per_cm3": 1.1e+21, "conduction_bottom_at": "zone-boundary point k = (0, 0.5, 1)", "distance_to_the_next_conduction_band_of_its_spin_eV": 0.01, "distance_to_the_conduction_bottom_of_the_other_spin_eV": 1.73, "hole_mass_mₑ": "over 50", "hole_masses_by_direction_mₑ": {"in the ab plane": "over 50", "along c": "over 50"}, "hole_density_of_states_mass_mₑ": 20, "effective_density_of_valence_states_at_300_K_per_cm3": 2.2e+21, "valence_top_at": "zone-boundary point k = (0.5, 0, 0.5)", "distance_to_the_next_valence_band_of_its_spin_eV": 0.11, "distance_to_the_valence_top_of_the_other_spin_eV": 0.76}, "structure": {"cell": {"a": 7.896, "c": 21.221}, "sites": [["Rb", "3a", 0, 0, 0], ["Li", "3a", 0, 0, 0.2055], ["Li", "3a", 0, 0, 0.7176], ["Pu", "3a", 0, 0, 0.5271], ["I", "9b", 0.0043, 0.3542, 0.4591], ["I", "9b", 0.0905, 0.7559, 0.2889]], "relaxed_in": "r²SCAN+rVV10", "starting_structure": "a calculated one from the Alexandria database"}, "ground_state": {"method": "r²SCAN+rVV10", "program": "dft", "energy_above_hull_meV_per_atom": 50, "magnetic_order": "ferromagnetic", "kind_of_order_is_decided_in_this_method": false}, "notes_on_the_results": {"notes": ["Electrons, whose edge lies at the zone-boundary point k = (0, 0.5, 1): 51 mₑ in the ab plane and 44.5 along c, with a harmonic mean of 48.7. Their density-of-states mass, that of one band with both spins which would hold as many carriers as all their valleys do, is 12.4 mₑ. At the edge's own wavevector, the next band of its spin lies 0.08 eV higher. Among the states within 0.1 eV of the edge, that vertical distance falls to about 0.01 eV. The other spin's edge lies about 1.73 eV higher.", "The valence band comes within 0.02 eV of its top at the zone-boundary point k = (0, 0.5, 1) too.", "Holes, whose edge lies at the zone-boundary point k = (0.5, 0, 0.5): 560 mₑ in the ab plane and 2300 along c, with a harmonic mean of 750. Their band comes within 0.02 eV of that edge at the zone-boundary point k = (0, 0.5, 1), where the gap counts as direct. Their density-of-states mass, that of one band with both spins which would hold as many carriers as all their valleys do, is 19.8 mₑ. At the edge's own wavevector, the next band of its spin lies 0.20 eV lower. Among the states within 0.1 eV of the edge, that vertical distance falls to about 0.11 eV. The other spin's edge lies about 0.76 eV lower.", "HSE06 puts the valence top at Γ, so the holes' masses may differ from these.", "The gap of these bands, 1.04 eV, is well under HSE06's, 2.75, so their edges may be other states than the real ones, or have other shapes.", "The remaining notes are on the crystal's structure and ground state.", "The ground state's moments on plutonium are the spins alone, without the orbital moments that spin–orbit coupling brings. The real moments on plutonium, and their order, may be quite different, or they may vanish.", "The magnetic order is undecided, since the lowest states are too close to rank with confidence.", "A distortion to a lower symmetry strains the crystal by up to 0.3% and shifts atoms by up to 0.05 Å, which is averaged out in the structure that is given."], "on_the_method": {"known_error": "We have no test on magnets or on bands as narrow as its electrons' and holes', whose masses depend strongly on the functional, and whose real carriers often hop as small polarons."}}, "run_times": {"this_property": ["r²SCAN+rVV10 single point with band energies, 5 runs (10 atoms, 5×5×5 k-mesh, spin-polarised): from 3.5 min (bands at 2 k-points) to 11 min (bands at 320 k-points) on 16 vCPUs, summing to 44 min.", "BoltzTraP2, band interpolation and Boltzmann transport (10 atoms, 6 bands, 105 irreducible k-points): 5 s on 4 vCPUs (AMD EPYC).", "Together these used 12 vCPU-hours."]}}